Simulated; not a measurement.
{"formula": "Ac3Al2MoO9", "space_group": "P-3m1", "property": "Bader charges", "method": {"name": "r²SCAN+U (U = 2.7 eV on Mo), with Bader's analysis of the density", "program": "our DFT code", "known_error": "In our tests on over 100 crystals, our DFT code's and VASP's mean charges of an element differed by 0.01 e in the median, and by about 0.3 e at most, in perchlorates, where our DFT code's match a calculation with all the electrons."}, "notes": ["Sites are numbered by element in the order of the structure's list, and are given only where an element's atoms differ by 0.05 e or more.", "A Bader charge is not an oxidation state: in a salt it's usually smaller, and in an alloy it also counts how the atoms share the space.", "Our own script averages the atoms' charges, and gives any maximum of the density on a bond between two like atoms of a non-metal or metalloid to those atoms.", "The values leave out spin–orbit coupling.", "The remaining notes are on the crystal's structure and ground state.", "The gap in r²SCAN+U may be too narrow, but a U on Mo or W can also open a gap in a crystal that is really a metal.", "r²SCAN+U can choose the wrong magnetic order, or give one to a crystal that really has none."], "caution": "The crystal's structure or ground state is in some doubt; see the notes after the results.", "structure": {"cell": {"a": 5.563, "c": 6.866}, "sites": [["Al", "2d", "1/3", "2/3", 0.16], ["Ac", "1a", 0, 0, 0], ["Ac", "2d", "1/3", "2/3", 0.6725], ["Mo", "1b", 0, 0, 0.5], ["O", "3e", 0.5, 0, 0], ["O", "6i", 0.1741, 0.8259, 0.3198]], "relaxed_in": "r²SCAN+U (U = 2.7 eV on Mo)", "starting_structure": "a calculated one from the Alexandria database"}, "values": {"mean_charges_e": {"Al": 2.59, "Ac": 2.27, "Mo": 1.91, "O": -1.54}, "charges_of_unlike_sites_e": {"O1": -1.62, "O2": -1.51}, "mean_basin_volumes_Å3": {"Al": 3.1, "Ac": 19.6, "Mo": 11.0, "O": 12.0}}, "ground_state": {"method": "r²SCAN+U", "program": "our DFT code", "energy_above_hull_meV_per_atom": 26, "magnetic_order": "antiferromagnetic"}, "notes_on_the_results": {"notes": ["The remaining notes are on the crystal's structure and ground state.", "A non-collinear magnetic order, of which none was calculated, is likely to be lower."]}, "run_times": {"this_property": ["Our DFT code, r²SCAN+U single point with Bader charges (30 atoms, 144 k-points, spin-polarised): 2.1 min on 16 vCPUs (Intel Xeon)."]}}